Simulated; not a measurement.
{"series": "Ions by the loss of O from MO4, in the gas", "what_changes": "the central atom, M", "about": "These values are gathered from the members' own records, and the series may have further members that aren't given here. A pair of members is compared in the methods that have both. The methods disagree on it if two put it in opposite orders, each by more than any stated margin, and it's otherwise too close to tell if one is within that margin. Signs are counted likewise. A percentage is null where the mean size is within the margin. Agreement between methods doesn't show that they're right.", "quantities": [{"quantity": "the threshold at 0 K of dissociative attachment, with the electron on what is lost, in eV", "methods_and_checks": ["A threshold is the least energy that an electron has to bring for the parts at rest, with no barrier or resonance calculated, and a negative one means that the step gives out energy. Single points in PySCF, in a triple-zeta basis with diffuse functions (quadruple zeta for CCSD(T)), on ωB97X-D3(BJ) structures, with a shared spin–orbit shift and, unless the value is vertical, zero-point energy. A member may never have been made. Each ion has the lowest form that any start reached. Other isomers weren't searched for, and may lie lower. Thresholds of attachment aren't checked against measurements."], "members": [{"member": "e⁻ + RuO4 → RuO3 + O⁻", "note": "ωB97M-V is 0.70 eV from CCSD(T) for this value, so the main value is unsure. CCSD(T) is unsure, since its triples move it by 1.02 eV for this value.", "ωB97M-V": 1.79, "PBE0-D3(BJ)": 2.41, "r²SCAN-D4": 3.09, "B2GP-PLYP-D3(BJ)": 3.07, "CCSD(T)": 2.5}, {"member": "e⁻ + OsO4 → OsO3 + O⁻", "note": "ωB97M-V is 0.44 eV from CCSD(T) for this value, so the main value is unsure. CCSD(T) is unsure, since its triples move it by 0.72 eV for this value.", "ωB97M-V": 2.6, "PBE0-D3(BJ)": 3.11, "r²SCAN-D4": 3.6, "B2GP-PLYP-D3(BJ)": 3.43, "CCSD(T)": 3.04}, {"member": "e⁻ + IrO4 → IrO3 + O⁻", "note": "ωB97M-V is 0.73 eV from CCSD(T) for this value, so the main value is unsure. CCSD(T) is unsure, since its triples move it by 1.04 eV for this value. Its own record has more doubts.", "ωB97M-V": 0.5, "PBE0-D3(BJ)": 0.97, "r²SCAN-D4": 1.52, "B2GP-PLYP-D3(BJ)": 2.4, "CCSD(T)": 1.23}], "agreement": {"margin": 0.05, "all methods": {"on_each_member's_sign": {"agree": 3, "disagree": 0}, "on_each_pair's_order": {"agree": 3, "disagree": 0}}, "PBE0-D3(BJ) against ωB97M-V": {"on_each_member's_sign": {"agree": 3, "disagree": 0}, "on_each_pair's_order": {"agree": 3, "disagree": 0}, "mean_difference": 0.533, "mean_absolute_difference_as_percent_of_the_mean_size": 32.7, "mean_absolute_difference_in_changes_between_members_as_percent_of_their_mean_size": 7.1}, "r²SCAN-D4 against ωB97M-V": {"on_each_member's_sign": {"agree": 3, "disagree": 0}, "on_each_pair's_order": {"agree": 3, "disagree": 0}, "mean_difference": 1.11, "mean_absolute_difference_as_percent_of_the_mean_size": 67.9, "mean_absolute_difference_in_changes_between_members_as_percent_of_their_mean_size": 14.3}, "B2GP-PLYP-D3(BJ) against ωB97M-V": {"on_each_member's_sign": {"agree": 3, "disagree": 0}, "on_each_pair's_order": {"agree": 3, "disagree": 0}, "mean_difference": 1.34, "mean_absolute_difference_as_percent_of_the_mean_size": 82.0, "mean_absolute_difference_in_changes_between_members_as_percent_of_their_mean_size": 51.0}, "CCSD(T) against ωB97M-V": {"on_each_member's_sign": {"agree": 3, "disagree": 0}, "on_each_pair's_order": {"agree": 3, "disagree": 0}, "mean_difference": 0.627, "mean_absolute_difference_as_percent_of_the_mean_size": 38.4, "mean_absolute_difference_in_changes_between_members_as_percent_of_their_mean_size": 13.8}}}, {"quantity": "the threshold at 0 K of dissociative ionisation, in eV", "methods_and_checks": ["A threshold is the least energy that an electron has to bring for the parts at rest, with no barrier or resonance calculated, and a negative one means that the step gives out energy. Single points in PySCF, in a triple-zeta basis with diffuse functions (quadruple zeta for CCSD(T)), on ωB97X-D3(BJ) structures, with a shared spin–orbit shift and, unless the value is vertical, zero-point energy. A member may never have been made. Each ion has the lowest form that any start reached. Other isomers weren't searched for, and may lie lower. The check that follows covers only the members that are marked as within it. On 16 measured thresholds of dissociative ionisation (of halomethanes, three hydrides and three carbonyls), ωB97M-V is off by a mean of 0.25 eV (2.1%), which passes the limit of 3% that was set beforehand, as do its trends."], "members": [{"member": "e⁻ + RuO4 → RuO3⁺ + O + 2 e⁻", "note": "ωB97M-V is 0.47 eV from CCSD(T) for this value, so the main value is unsure. CCSD(T) is unsure, since its triples move it by 1.03 eV for this value. Its own record has more doubts.", "ωB97M-V": 14.38, "PBE0-D3(BJ)": 14.63, "r²SCAN-D4": 15.13, "B2GP-PLYP-D3(BJ)": 17.36, "CCSD(T)": 14.85}, {"member": "e⁻ + OsO4 → OsO3⁺ + O + 2 e⁻", "note": "CCSD(T) is unsure, since its triples move it by 0.67 eV for this value. In the reference determinant of B2GP-PLYP-D3(BJ), OsO3⁺ is a mixture of spins (⟨S²⟩ is 0.93, against 0.75 for a pure doublet), which makes B2GP-PLYP-D3(BJ) less sure.", "ωB97M-V": 15.43, "PBE0-D3(BJ)": 15.61, "r²SCAN-D4": 15.99, "B2GP-PLYP-D3(BJ)": 16.19, "CCSD(T)": 15.55}, {"member": "e⁻ + IrO4 → IrO3⁺ + O + 2 e⁻", "note": "CCSD(T) is unsure, since its triples move it by 0.70 eV for this value.", "ωB97M-V": 12.64, "PBE0-D3(BJ)": 13.03, "r²SCAN-D4": 13.52, "B2GP-PLYP-D3(BJ)": 13.04, "CCSD(T)": 12.76}], "agreement": {"margin": 0.05, "all methods": {"on_each_member's_sign": {"agree": 3, "disagree": 0}, "on_each_pair's_order": {"agree": 2, "disagree": 1}}, "PBE0-D3(BJ) against ωB97M-V": {"on_each_member's_sign": {"agree": 3, "disagree": 0}, "on_each_pair's_order": {"agree": 3, "disagree": 0}, "mean_difference": 0.273, "mean_absolute_difference_as_percent_of_the_mean_size": 1.9, "mean_absolute_difference_in_changes_between_members_as_percent_of_their_mean_size": 7.5}, "r²SCAN-D4 against ωB97M-V": {"on_each_member's_sign": {"agree": 3, "disagree": 0}, "on_each_pair's_order": {"agree": 3, "disagree": 0}, "mean_difference": 0.73, "mean_absolute_difference_as_percent_of_the_mean_size": 5.2, "mean_absolute_difference_in_changes_between_members_as_percent_of_their_mean_size": 11.5}, "B2GP-PLYP-D3(BJ) against ωB97M-V": {"on_each_member's_sign": {"agree": 3, "disagree": 0}, "on_each_pair's_order": {"agree": 2, "disagree": 1}, "mean_difference": 1.38, "mean_absolute_difference_as_percent_of_the_mean_size": 9.8, "mean_absolute_difference_in_changes_between_members_as_percent_of_their_mean_size": 92.5}, "CCSD(T) against ωB97M-V": {"on_each_member's_sign": {"agree": 3, "disagree": 0}, "on_each_pair's_order": {"agree": 3, "disagree": 0}, "mean_difference": 0.237, "mean_absolute_difference_as_percent_of_the_mean_size": 1.7, "mean_absolute_difference_in_changes_between_members_as_percent_of_their_mean_size": 12.5}}}, {"quantity": "the threshold at 0 K of dissociative attachment, with the electron on what remains, in eV", "methods_and_checks": ["A threshold is the least energy that an electron has to bring for the parts at rest, with no barrier or resonance calculated, and a negative one means that the step gives out energy. Single points in PySCF, in a triple-zeta basis with diffuse functions (quadruple zeta for CCSD(T)), on ωB97X-D3(BJ) structures, with a shared spin–orbit shift and, unless the value is vertical, zero-point energy. A member may never have been made. Each ion has the lowest form that any start reached. Other isomers weren't searched for, and may lie lower. Thresholds of attachment aren't checked against measurements."], "members": [{"member": "e⁻ + RuO4 → RuO3⁻ + O", "note": "ωB97M-V is 1.00 eV from CCSD(T) for this value, so the main value is unsure. CCSD(T) is unsure, since its triples move it by 1.51 eV for this value. Its own record has more doubts.", "ωB97M-V": 0.09, "PBE0-D3(BJ)": 0.63, "r²SCAN-D4": 1.58, "B2GP-PLYP-D3(BJ)": 2.0, "CCSD(T)": 1.09}, {"member": "e⁻ + OsO4 → OsO3⁻ + O", "note": "ωB97M-V is 0.56 eV from CCSD(T) for this value, so the main value is unsure. CCSD(T) is unsure, since its triples move it by 1.04 eV for this value.", "ωB97M-V": 1.55, "PBE0-D3(BJ)": 2.01, "r²SCAN-D4": 2.72, "B2GP-PLYP-D3(BJ)": 2.62, "CCSD(T)": 2.12}, {"member": "e⁻ + IrO4 → IrO3⁻ + O", "note": "ωB97M-V is 0.79 eV from CCSD(T) for this value, so the main value is unsure. CCSD(T) is unsure, since its triples move it by 1.31 eV for this value.", "ωB97M-V": -1.36, "PBE0-D3(BJ)": -0.88, "r²SCAN-D4": -0.05, "B2GP-PLYP-D3(BJ)": -0.03, "CCSD(T)": -0.57}], "agreement": {"margin": 0.05, "all methods": {"on_each_member's_sign": {"agree": 2, "disagree": 0, "too_close_to_tell": 1}, "on_each_pair's_order": {"agree": 3, "disagree": 0}}, "PBE0-D3(BJ) against ωB97M-V": {"on_each_member's_sign": {"agree": 3, "disagree": 0}, "on_each_pair's_order": {"agree": 3, "disagree": 0}, "mean_difference": 0.493, "mean_absolute_difference_as_percent_of_the_mean_size": 49.3, "mean_absolute_difference_in_changes_between_members_as_percent_of_their_mean_size": 2.7}, "r²SCAN-D4 against ωB97M-V": {"on_each_member's_sign": {"agree": 2, "disagree": 0, "too_close_to_tell": 1}, "on_each_pair's_order": {"agree": 3, "disagree": 0}, "mean_difference": 1.32, "mean_absolute_difference_as_percent_of_the_mean_size": 132.3, "mean_absolute_difference_in_changes_between_members_as_percent_of_their_mean_size": 11.0}, "B2GP-PLYP-D3(BJ) against ωB97M-V": {"on_each_member's_sign": {"agree": 2, "disagree": 0, "too_close_to_tell": 1}, "on_each_pair's_order": {"agree": 3, "disagree": 0}, "mean_difference": 1.44, "mean_absolute_difference_as_percent_of_the_mean_size": 143.7, "mean_absolute_difference_in_changes_between_members_as_percent_of_their_mean_size": 28.9}, "CCSD(T) against ωB97M-V": {"on_each_member's_sign": {"agree": 3, "disagree": 0}, "on_each_pair's_order": {"agree": 3, "disagree": 0}, "mean_difference": 0.787, "mean_absolute_difference_as_percent_of_the_mean_size": 78.7, "mean_absolute_difference_in_changes_between_members_as_percent_of_their_mean_size": 14.8}}}]}